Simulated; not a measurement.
{"formula": "USe2Cl2", "space_group": "C2/m", "property": "effective masses", "method": {"name": "r²SCAN+rVV10 without spin–orbit coupling or phonons, as the bare bands' conductivity masses, averaged over each edge's carriers at 300 K", "program": "The DFT code and BoltzTraP2 26.3.1"}, "notes": ["The layers lie in the ab plane.", "A carrier's mass is the harmonic mean over directions.", "The distance to the next band is the least at one k-point, among the states within 0.1 eV of the edge.", "The moments are held in their order, which a real crystal may have lost at 300 K. Another order, even of nearly the same energy, can halve or double a heavy mass.", "Values are capped at 50 mₑ. A heavier mass is only rough, and the interpolation's noise can make it far too light.", "In reality an actinide's 5f bands are much changed by spin–orbit coupling and by correlation, which are left out, so the figures for any edge that is made of them are only a rough guide.", "The remaining notes are on the crystal's structure and ground state.", "A partly filled 5f shell has several states in r²SCAN, and a calculation can end in one that is up to 0.1 eV per atom above the lowest, with another gap and another ranking of the magnetic orders.", "The ground state's moments on uranium are the spins alone, without the orbital moments that spin–orbit coupling brings. The real moments on uranium, and their order, may be quite different, or they may vanish.", "r²SCAN puts the filled 5f levels of uranium too high and the empty ones too low, so the real gap may be much wider than r²SCAN's, as it was by 1.5 to 2 eV in our tests of three dioxides.", "r²SCAN+rVV10 can choose the wrong magnetic order, or give one to a crystal that really has none."], "caution": "Some of these results are doubtful; see the notes after them.", "structure": {"cell": {"a": 6.82, "b": 13.014, "c": 6.811, "beta": 112.08}, "sites": [["U", "4g", 0, 0.1487, 0], ["Se", "4i", 0.1419, 0, 0.3467], ["Se", "4i", 0.3461, 0, 0.1377], ["Cl", "8j", 0.2751, 0.2895, 0.2469]], "relaxed_in": "r²SCAN+rVV10", "starting_structure": "a calculated one from the Open Quantum Materials Database"}, "values": {"electron_mass_mₑ": 13, "electron_masses_by_direction_mₑ": {"at 11° from [101]": 6.5, "along b": 18, "at 11° from [10−1]": "over 50"}, "electron_mass_within_layers_mₑ": 14, "electron_density_of_states_mass_mₑ": 12, "effective_density_of_conduction_states_at_300_K_per_cm3": 1e+21, "distance_to_the_next_conduction_band_of_its_spin_eV": 0.0, "hole_mass_mₑ": "over 50", "hole_masses_by_direction_mₑ": {"at 2° from the normal to the bc plane": 48, "along b": "over 50", "at 2° from c": "over 50"}, "hole_mass_within_layers_mₑ": "over 50", "hole_density_of_states_mass_mₑ": 33, "effective_density_of_valence_states_at_300_K_per_cm3": 4.7e+21, "distance_to_the_next_valence_band_of_its_spin_eV": 0.0}, "ground_state": {"method": "r²SCAN+rVV10", "program": "dft", "energy_above_hull_meV_per_atom": 0, "magnetic_order": "antiferromagnetic"}, "notes_on_the_results": {"notes": ["Electrons: 6.51 mₑ at 11° from [101], 17.5 along b and 54 at 11° from [10−1], with a harmonic mean of 13.1. Within the layers the mass runs from 11.7 mₑ along a to 17.5 along b, with a harmonic mean of 14.0. Their density-of-states mass, with all bands and valleys, is 11.8 mₑ. At the edge's own wavevector, the next band of its spin lies 0.21 eV higher. Among the states within 0.1 eV of the edge, that vertical distance falls to zero.", "Holes: 48.2 mₑ at 2° from the normal to the bc plane, 170 along b and 180 at 2° from c, with a harmonic mean of 94. Within the layers the mass runs from 53 mₑ along a to 170 along b, with a harmonic mean of 81. Their density-of-states mass, with all bands and valleys, is 32.6 mₑ. At the edge's own wavevector, the next band of its spin lies 0.02 eV lower. Among the states within 0.1 eV of the edge, that vertical distance falls to zero.", "The gap of these bands, 0.99 eV, is well under HSE06's, 2.01, so their edges may be other states than the real ones, or have other shapes.", "The magnetic cell is twice as large as the crystal's primitive cell. That folds the bands, so the next band can be the same one, brought from another wavevector."], "on_the_method": {"known_error": "We have no test on magnets or on bands as narrow as its electrons' and holes', whose masses depend strongly on the functional, and whose real carriers often hop as small polarons."}}, "run_times": {"this_property": ["r²SCAN+rVV10 single point with band energies, 6 runs (20 atoms, 80 k-points, spin-polarised): from 39 s (bands at 1 k-point) to 1.7 min (bands at 320 k-points) on 16 vCPUs, summing to 6.7 min.", "BoltzTraP2, band interpolation and Boltzmann transport (20 atoms, 22 bands, 480 irreducible k-points): 7 s on 4 vCPUs (Intel Xeon).", "Together these used 1.8 vCPU-hours."]}}